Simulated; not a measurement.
{"formula": "C2H7N4O5PZn", "space_group": "P2_1/c", "property": "effective masses", "method": {"name": "r²SCAN+rVV10 without spin–orbit coupling or phonons, as the bare bands' conductivity masses, averaged over each edge's carriers at 300 K", "program": "The DFT code and BoltzTraP2 26.3.1"}, "notes": ["The layers lie in the bc plane.", "A carrier's mass is the harmonic mean over directions.", "The distance to the next band is the least at one k-point, among the states within 0.1 eV of the edge.", "A density-of-states mass gives the effective density of states at 300 K, and can lie under the conductivity mass where a band isn't parabolic.", "Values are capped at 50 mₑ. A heavier mass is only rough, and the interpolation's noise can make it far too light.", "Coordinates of k are in the reciprocal axes of the conventional cell.", "The remaining notes are on the crystal's structure and ground state.", "The gap in r²SCAN+rVV10 is typically 20 to 30% too narrow, by our tests."], "caution": "Some of these results are doubtful; see the notes after them.", "values": {"electron_mass_mₑ": 6.9, "electron_masses_by_direction_mₑ": {"along c": 3.1, "along b": 12, "normal to the bc plane": 30}, "electron_mass_within_layers_mₑ": 5.0, "electron_density_of_states_mass_mₑ": 8.2, "effective_density_of_conduction_states_at_300_K_per_cm3": 5.8e+20, "conduction_bottom_at": "Γ", "distance_to_the_next_conduction_band_eV": 0.0, "hole_mass_mₑ": 33, "hole_masses_by_direction_mₑ": {"at 8° from the normal to the ab plane": 22, "along b": 31, "at 8° from a": "over 50"}, "hole_mass_within_layers_mₑ": 26, "hole_density_of_states_mass_mₑ": 18, "effective_density_of_valence_states_at_300_K_per_cm3": 1.8e+21, "valence_top_at": "near k = (0, 0.4, 0)", "distance_to_the_next_valence_band_eV": 0.0}, "structure": {"cell": {"a": 13.213, "b": 5.053, "c": 10.508, "beta": 97.06}, "sites": [["Zn", "4e", -0.0008, 0.1853, 0.1429], ["C", "4e", 0.3018, 0.194, 0.868], ["C", "4e", 0.3983, 0.69, 0.4629], ["P", "4e", 0.1268, 0.7008, 0.1189], ["O", "4e", 0.0411, 0.68, 0.6946], ["O", "4e", 0.1079, 0.0968, 0.5993], ["O", "4e", 0.1154, 0.6564, 0.4876], ["O", "4e", 0.2308, 0.7379, 0.6901], ["O", "4e", 0.4649, 0.688, 0.3893], ["N", "4e", 0.2173, 0.1673, 0.369], ["N", "4e", 0.3182, 0.5084, 0.4528], ["N", "4e", 0.3689, 0.2555, 0.7891], ["N", "4e", 0.395, 0.6396, 0.0593], ["H", "4e", 0.1725, 0.1929, 0.4402], ["H", "4e", 0.2088, 0.0042, 0.3105], ["H", "4e", 0.2557, 0.5565, 0.4966], ["H", "4e", 0.337, 0.651, 0.1158], ["H", "4e", 0.3567, 0.0817, 0.2336], ["H", "4e", 0.4332, 0.1465, 0.7914], ["H", "4e", 0.4462, 0.0116, 0.5719]], "relaxed_in": "r²SCAN+rVV10", "starting_structure": "a calculated one from the Materials Project"}, "ground_state": {"method": "r²SCAN+rVV10", "program": "dft", "energy_above_hull_meV_per_atom": 14, "magnetic_order": "none"}, "notes_on_the_results": {"notes": ["Holes, whose edge lies at a point near k = (0, 0.4, 0): 21.9 mₑ at 8° from the normal to the ab plane, 31.1 along b and 83 at 8° from a, with a harmonic mean of 33.3. Within the layers the mass runs from 23.0 mₑ along c to 31.1 along b, with a harmonic mean of 26.4. Their density-of-states mass, with all bands and valleys, is 17.6 mₑ. At the edge's own wavevector, the next band lies 0.02 eV lower. Among the states within 0.1 eV of the edge, that vertical distance falls to zero.", "HSE06 puts the valence top at Γ, so the holes' masses may differ from these."], "on_the_method": {"known_error": "We have no test on bands as narrow as its electrons' and holes', whose masses depend strongly on the functional, and whose real carriers often hop as small polarons."}}, "run_times": {"this_property": ["r²SCAN+rVV10 single point with band energies, 6 runs (80 atoms, 16 k-points): from 14 s (bands at 2 k-points) to 1.8 min (bands at 196 k-points) on 16 vCPUs (AMD EPYC), summing to 6.4 min.", "BoltzTraP2, band interpolation and Boltzmann transport (80 atoms, 14 bands, 415 irreducible k-points): 4 s on 4 vCPUs (AMD EPYC).", "Together these used 1.7 vCPU-hours."]}}